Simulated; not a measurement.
{"formula": "Ce2Ru2Pb", "space_group": "Cmmm", "property": "plasma frequency and Fermi velocity", "method": {"name": "r²SCAN", "program": "The DFT code and BoltzTraP2 26.3.1", "known_error": "In our tests on 28 metals, its plasma frequencies missed the measured ones by 13% in the median and were mostly too high, most of all in the magnets Fe and FeSn, at 1.7 and 2.6 times the measured."}, "notes": ["BoltzTraP2 interpolated the bands from 5421 irreducible k-points. The sums over the Fermi surface are at 300 K, without spin–orbit coupling. The plasma frequency is Drude's, unscreened. All electrons are taken to have one mean free path λ, which isn't calculated. Correlations that make electrons heavier are left out.", "Where Ce's 4f states lie at the Fermi level, their correlation can make the real velocity and plasma frequency far lower.", "The remaining notes are on the crystal's structure and ground state.", "r²SCAN leaves the 4f electron of trivalent Ce at the Fermi level, which can make an insulator a metal. A partly filled 4f shell has several states in r²SCAN, and a calculation can end in one that is up to 0.1 eV per atom above the lowest."], "structure": {"cell": {"a": 3.811, "b": 15.778, "c": 3.737}, "sites": [["Ce", "4i", 0, 0.1488, 0], ["Ru", "4j", 0, 0.3227, 0.5], ["Pb", "2c", 0.5, 0, 0.5]], "relaxed_in": "r²SCAN", "starting_structure": "a calculated one from the Alexandria database"}, "values": {"plasma_frequency_eV": 2.97, "rms_fermi_velocity_1e5_m_per_s": 3.25, "resistivity_times_mean_free_path_1e-16_ohm_m2": 20.1, "lowest_plasma_frequency_eV": 1.68, "highest_plasma_frequency_eV": 3.53, "resistivity_times_mean_free_path_along_best_axis_1e-16_ohm_m2": 14.9, "resistivity_times_mean_free_path_along_worst_axis_1e-16_ohm_m2": 48.6}, "ground_state": {"method": "r²SCAN", "program": "dft", "energy_above_hull_meV_per_atom": 22, "magnetic_order": "none"}, "notes_on_the_results": {"notes": ["The plasma frequency is 3.53 eV along c, 3.34 along a and 1.68 along b, with a root mean square of 2.97. On their own k-mesh, these sums have 0.72 states per eV and atom at the Fermi level.", "The resistivity times λ is 14.9 × 10⁻¹⁶ Ω m² along c, 16.2 along a and 48.6 along b, with a harmonic mean of 20.1."]}, "run_times": {"this_property": ["r²SCAN single point with band energies, 6 runs (5 atoms, 432 k-points): from 19 s (bands at 128 k-points) to 27 s (bands at 320 k-points) on 4 vCPUs (Intel Xeon), summing to 2.4 min.", "r²SCAN single point with band energies, 5 runs (5 atoms, 432 k-points): from 14 s (bands at 791 k-points) to 41 s (bands at 1,807 k-points) on 16 vCPUs (Intel Xeon), summing to 2.0 min.", "BoltzTraP2, band interpolation and Boltzmann transport, 4 runs (5 atoms, 5 bands): from 4 s (128 irreducible k-points) to 24 s (2,008 irreducible k-points) on 4 vCPUs (AMD EPYC), summing to 37 s.", "BoltzTraP2, band interpolation and Boltzmann transport (5 atoms, 5 bands, 5,421 irreducible k-points): 94 s on 32 vCPUs (AMD EPYC).", "Together these used 94 vCPU-minutes."]}}